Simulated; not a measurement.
{"formula": "ZnNiFeO(PO4)2", "space_group": "Pnma", "property": "Bader charges", "method": {"name": "r²SCAN+U (U = 2.4 eV on Ni and 2.5 eV on Fe), with Bader's analysis of the density", "program": "our DFT code", "known_error": "In our tests on over 100 crystals, our DFT code's and VASP's mean charges of an element differed by 0.01 e in the median, and by about 0.3 e at most, in perchlorates, where our DFT code's match a calculation with all the electrons."}, "notes": ["Sites are numbered by element in the order of the structure's list, and are given only where an element's atoms differ by 0.05 e or more.", "A Bader charge is not an oxidation state: in a salt it's usually smaller, and in an alloy it also counts how the atoms share the space.", "Our own script averages the atoms' charges, and gives any maximum of the density on a bond between two like atoms of a non-metal or metalloid to those atoms.", "The remaining notes are on the crystal's structure and ground state.", "In our tests on oxides, the gap in r²SCAN with a U missed measured ones by 0.5 eV on average, and was about as often too wide as too narrow.", "r²SCAN+U can choose the wrong magnetic order, or give one to a crystal that really has none."], "structure": {"cell": {"a": 13.978, "b": 6.153, "c": 7.258}, "sites": [["Zn", "4c", 0.2147, 0.25, 0.0707], ["Ni", "4a", 0, 0, 0], ["Fe", "4c", 0.118, 0.25, 0.6434], ["P", "4c", 0.3062, 0.25, 0.6226], ["P", "4c", 0.4273, 0.25, 0.1431], ["O", "4c", 0.0024, 0.25, 0.5045], ["O", "4c", 0.0516, 0.25, 0.8687], ["O", "4c", 0.2309, 0.25, 0.4676], ["O", "4c", 0.2462, 0.25, 0.8024], ["O", "4c", 0.475, 0.25, 0.3343], ["O", "8d", 0.1351, 0.536, 0.1135], ["O", "8d", 0.1428, 0.5596, 0.6296]], "relaxed_in": "r²SCAN+U (U = 2.4 eV on Ni and 2.5 eV on Fe)", "starting_structure": "a calculated one from the Materials Project"}, "values": {"mean_charges_e": {"Zn": 1.47, "Ni": 1.5, "Fe": 2.02, "P": 3.88, "O": -1.42}, "charges_of_unlike_sites_e": {"P1": 3.85, "P2": 3.91, "O1": -1.5, "O2": -1.01, "O3": -1.45, "O4": -1.48, "O5": -1.45, "O6": -1.46, "O7": -1.47}, "mean_basin_volumes_Å3": {"Zn": 10.4, "Ni": 8.2, "Fe": 7.3, "P": 2.8, "O": 13.8}}, "ground_state": {"method": "r²SCAN+U", "program": "our DFT code", "energy_above_hull_meV_per_atom": 91, "magnetic_order": "antiferromagnetic"}, "run_times": {"this_property": ["Our DFT code, r²SCAN+U single point with Bader charges (112 atoms, 32 k-points, spin-polarised): 30 min on 16 vCPUs (Intel Xeon)."]}}